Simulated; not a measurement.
{"formula": "K4La3InO8", "space_group": "R-3m", "property": "band gap", "method": {"name": "HSE06, without phonons or spin–orbit coupling, but for the values that name the coupling", "program": "dft", "known_error": "In our tests on 31 oxides and halides of Zn, Cd, Ga, In, Ge, Sn or Sb, HSE06's gap was nearly always narrower than the measured one, by 0.55 eV on average."}, "notes": ["Whether the gap is direct is left open, since the calculated cell is nearly 4 copies of a smaller one, whose bands it folds together."], "values": {"band_gap_eV": 3.72, "gap_type": null, "least_direct_gap_eV": null, "band_gap_with_spin_orbit_eV": 3.64}, "structure": {"cell": {"a": 7.229, "c": 18.65}, "sites": [["K", "3a", 0, 0, 0], ["K", "9e", 0.5, 0, 0], ["La", "9d", 0.5, 0, 0.5], ["In", "3b", 0, 0, 0.5], ["O", "6c", 0, 0, 0.2312], ["O", "18h", 0.158, 0.842, 0.5643]], "relaxed_in": "r²SCAN", "starting_structure": "a calculated one from the Alexandria database"}, "ground_state": {"method": "r²SCAN", "program": "dft", "energy_above_hull_meV_per_atom": 59, "band_gap_eV": 2.79, "magnetic_order": "none"}, "notes_on_the_results": {"notes": ["The gap with spin–orbit coupling is HSE06's, less the 0.08 eV that the coupling takes from the gap in r²SCAN on this structure."]}, "run_times": {"this_property": ["HSE06 single point with band energies (16 atoms, 50 k-points, bands at 2 k-points): 39 s on 16 vCPUs (Intel Xeon).", "r²SCAN+SOC single point with band energies (16 atoms, 50 k-points, with a search for the band edges over many further k-points): 20 s on 16 vCPUs (AMD EPYC).", "Together these used 16 vCPU-minutes.", "Of these, the runs added for a study of the band edges with spin–orbit coupling (methods run: r²SCAN+SOC) used 5.3 vCPU-minutes.", "A calculation may also rest on runs that weren't added for it."]}}